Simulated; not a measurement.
{"formula": "Au2Te3Se", "space_group": "P-1", "property": "Mössbauer parameters", "of": {"nucleus": "197Au"}, "method": {"name": "r²SCAN+rVV10", "program": "dft", "known_error": "Those of linear gold(I) were 11 to 38% too small, and those of square-planar gold(III) up to 1.9 mm/s off, most of all where the measured one is near zero."}, "notes": ["Spin–orbit coupling is left out, which can move the gradients at and beside Au and Te. In our tests it moved some heavy elements' by next to nothing, and Bi's in Bi₂Se₃ by over half."], "structure": {"cell": {"a": 6.602, "b": 6.637, "c": 8.369, "alpha": 68.47, "beta": 71.12, "gamma": 65.65}, "sites": [["Au", "2i", 0.2437, 0.2545, 0.3756], ["Au", "2i", 0.2546, 0.2509, 0.8706], ["Te", "2i", 0.06, 0.7242, 0.2925], ["Te", "2i", 0.3969, 0.7837, 0.4818], ["Te", "2i", 0.4458, 0.7853, 0.95], ["Se", "2i", 0.0982, 0.6966, 0.7776]], "relaxed_in": "r²SCAN+rVV10", "starting_structure": "a calculated one from the Alexandria database"}, "values": {"sites": {"Au1": {"isomer_shift_mm_per_s": null, "quadrupole_splitting_mm_per_s": -0.85, "Vzz_1e21_V_per_m2": -7.95, "asymmetry": 0.27, "Vzz_axis": "towards a neighbouring Te"}, "Au2": {"isomer_shift_mm_per_s": null, "quadrupole_splitting_mm_per_s": 2.67, "Vzz_1e21_V_per_m2": 25.0, "asymmetry": 0.22, "Vzz_axis": "at 89° to its shortest bond (to Se)"}}}, "ground_state": {"method": "r²SCAN+rVV10", "program": "dft", "energy_above_hull_meV_per_atom": 53, "magnetic_order": "none"}, "notes_on_the_results": {"notes": ["The parameters are for atoms at rest. Velocities are for the γ ray of 77.3 keV. The splitting has the sign of eQVzz, for the ground level's tabulated quadrupole moment Q of +547 mb (Stone, IAEA, INDC(NDS)-0833, 2021). A site's number counts its element's sites in the structure's order.", "At Au1 the isomer shift comes out as +1.03 mm/s.", "At Au2 the isomer shift comes out as +1.65 mm/s.", "By Löwdin's projections in the DFT code, Au1's d orbitals hold 9.59 electrons, and dxy + dx²−y² − (dxz + dyz)/2 − dz² is +0.07, with z along the axis of Vzz; Au2's d orbitals hold 9.59 electrons, and dxy + dx²−y² − (dxz + dyz)/2 − dz² is −0.16, with z along the axis of Vzz. These counts move charge from anions to cations, so they compare only between sites with like neighbours, and to about 0.03 electron. A positive imbalance makes Vzz more positive, but uneven p orbitals, which aren't counted, often outweigh it.", "The isomer shift is against a source in Pt, from the density at the nucleus by a straight line that is fitted to the measured shifts of 12 sites. It misses those by nearly a fifth of their range, so the shift isn't given as a value."]}, "run_times": {"this_property": ["r²SCAN+rVV10 single point with electric field gradients (12 atoms, 700 k-points): 1.7 min on 16 vCPUs (Intel Xeon).", "r²SCAN+rVV10 single point with electric field gradients on a coarser k-mesh as a check (12 atoms, 320 k-points): 34 s on 16 vCPUs (Intel Xeon).", "r²SCAN+rVV10 single point (12 atoms, 320 k-points): 84 s on 16 vCPUs (Intel Xeon).", "Together these used 59 vCPU-minutes."]}}